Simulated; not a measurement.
{"formula": "Ni3Si", "space_group": "I4/mmm", "property": "orbital make-up of the electronic states", "method": {"name": "r²SCAN, with Löwdin's projections of the states", "program": "our DFT code", "known_error": "In our tests on 61 crystals, our DFT code and VASP agreed within 0.05 eV on a centre and 1 point on a share nine times in ten, but another choice of orbitals often changes a share by 10 to 60% of itself, and typically moves a centre by 0.1 eV, or by 0.3 for an early metal's d and 0.7 for a metal's p."}, "notes": ["Our DFT code projects the states on free atoms' orbitals, made orthogonal by Löwdin's method, and our own script averages over energy, so counts and shares are approximate.", "A shell's centre is the mean energy of the middle 80% of its filled states, over all its element's atoms, and its marks are the means around their 10% and 90% points. Its count includes its share of the bonds, so a formally empty shell has one too.", "Energies are from the Fermi level, and states are counted down to −12 eV, or −17 for Si 3p. A shell may have gaps between its marks, so its centre is a mean and needn't be a level. Weight in a distant band can pull a mark far out, and the centre too.", "Densities of states are of both spins, and are converged to about 5%, except beside narrow peaks and in dips. Those at the Fermi level are averaged over about 0.1 eV, so beside a steep edge they take in its tail.", "The rest of the states lies in shells that aren't named, such as most elements' outer s, or in no orbital, as between the atoms. Most metals' empty p shells aren't projected on, so their neighbours' counts and shares take in part of that weight."], "caution": "The crystal's structure or ground state is in some doubt; see the notes after the results.", "structure": {"cell": {"a": 3.486, "c": 13.766}, "sites": [["Ni", "4c", 0, 0.5, 0], ["Ni", "4d", 0, 0.5, 0.25], ["Ni", "4e", 0, 0, 0.1235], ["Si", "4e", 0, 0, 0.3724]], "relaxed_in": "r²SCAN", "starting_structure": "a calculated one from the Alexandria database"}, "values": {"filled_shells": {"Ni 3d": {"electrons_per_atom": 8.9, "centre_eV": -2.24, "lower_mark_eV": -4.4, "upper_mark_eV": -0.7}, "Si 3p": {"electrons_per_atom": 3.1, "centre_eV": -5.08, "lower_mark_eV": -7.5, "upper_mark_eV": -2.0}}, "states_at_the_fermi_level_per_eV_per_atom": 1.03, "mean_states_per_eV_per_atom_in_ranges_from_the_fermi_level": {"−1.5 to 0 eV": 1.63, "−0.3 to 0 eV": 0.94, "0 to 0.3 eV": 0.68, "0 to 1.5 eV": 0.42}, "shares_at_the_fermi_level_percent": {"Ni 3d": 84, "Si 3p": 7, "the rest": 9}, "states_at_the_fermi_level_per_eV_per_atom_of_its_element": {"Ni 3d": 1.16, "Si 3p": 0.27}}, "ground_state": {"method": "r²SCAN", "program": "our DFT code", "energy_above_hull_meV_per_atom": 50, "magnetic_order": "ferromagnetic", "kind_of_order_is_decided_in_this_method": false}, "notes_on_the_results": {"notes": ["Within 1.5 eV of the Fermi level the density of states, per eV and atom and averaged over about 0.1 eV, is highest (2.69) at −1.35 eV. It stays above half of that from −1.98 to −0.78 eV, which reaches beyond those 1.5 eV. Within 1.5 eV of the Fermi level it is lowest (0.32) at +0.90 eV.", "The remaining notes are on the crystal's structure and ground state.", "The crystal lies 50 meV per atom above another structure of this formula, one from the Materials Project in space group Pm-3m.", "The magnetic order is undecided, since the lowest states are too close to rank with confidence. DFT often gives a metal weak moments that the real one lacks, so this one's may not be real."]}, "run_times": {"this_property": ["Our DFT code, r²SCAN single point with density of states (8 atoms, 11×11×11 k-mesh, 19×19×19 k-mesh for the density of states, spin-polarised): 56 s on 16 vCPUs (AMD EPYC)."]}}